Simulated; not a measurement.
{"formula": "CaAgFeF6", "space_group": "P4_2nm", "property": "band gap and magnetic moments under pressure", "method": {"name": "r²SCAN+U (U = 2.5 eV on Fe), from cells of slightly less and more volume with the shape and atoms relaxed, at 0 K", "program": "dft", "known_error": "In our tests of r²SCAN on nine mostly stiff crystals without moments, the gap's dE/d ln V was on average 1.0 eV from the measured one and its dE/dP 7 meV per GPa, though a soft crystal's error per GPa can be many times that, and those tests say nothing of a magnet's slopes."}, "notes": ["The remaining notes are on the crystal's structure and ground state.", "In our tests on five chlorides and bromides, the gap in r²SCAN with a U was up to 1.5 eV too narrow. We have tested no fluoride, whose gap may be several eV too narrow.", "r²SCAN+U can choose the wrong magnetic order, or give one to a crystal that really has none."], "caution": "Some of these results are doubtful; see the notes after them.", "structure": {"cell": {"a": 5.105, "c": 10.158}, "sites": [["Ag", "2a", 0, 0, 0], ["Ca", "2a", 0, 0, 0.3273], ["Fe", "2a", 0, 0, 0.6643], ["F", "4c", 0.1744, 0.1744, 0.5167], ["F", "4c", 0.1922, 0.1922, 0.799], ["F", "4c", 0.2317, 0.2317, 0.1763]], "relaxed_in": "r²SCAN+U (U = 2.5 eV on Fe)", "starting_structure": "a calculated one from the Alexandria database"}, "values": {"gap_slope_with_pressure_meV_per_GPa": -51.7, "gap_slope_with_log_volume_eV": 3.82, "least_direct_gap_slope_with_log_volume_eV": 3.82, "log_moment_slope_with_log_volume": 0.03, "hydrostatic_bulk_modulus_GPa": 73.9}, "ground_state": {"method": "r²SCAN+U", "program": "dft", "energy_above_hull_meV_per_atom": 40, "band_gap_eV": 2.02, "magnetic_order": "antiferromagnetic"}, "notes_on_the_results": {"notes": ["With 2% less and more volume (steps of 0.02 in ln V), and the shape and atoms relaxed, in the same magnetic order, the pressure changes by +1.55 and −1.41 GPa, which is a bulk modulus of 73.9 GPa. Each 1% of volume changes a by 0.40% and c by 0.20%.", "The r²SCAN+U gap changes by −76 meV when squeezed and by +77 meV when stretched, so dE/d ln V is 3.82 eV and dE/dP is −51.7 meV per GPa.", "The gap stays direct, so the least direct gap has nearly the same slope.", "The integral of the spin density's size, which is 0.56 μB per atom, changes by −0.06% when squeezed and by +0.05% when stretched, so d ln m/d ln V is 0.03.", "Its elastic constants give a hydrostatic bulk modulus of 64.6 GPa instead, so the modulus and any slopes are rough."]}, "run_times": {"this_property": ["r²SCAN+U relaxation in a fixed cell, 5 runs (36 atoms, 75 k-points, spin-polarised): from 27 s (2 steps) to 49 s (4 steps) on 16 vCPUs (AMD EPYC), summing to 3.2 min.", "r²SCAN+U single point with band energies, 3 runs (36 atoms, 75 k-points, bands at 16 k-points, spin-polarised): 31 to 35 s each on 16 vCPUs (AMD EPYC), summing to 1.7 min.", "Together these used 77 vCPU-minutes."]}}